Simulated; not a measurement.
{"subject": "Diffusion of one Ta adatom on Ni(111) under 1.5% of biaxial tension", "series": ["Adatoms on Ni(111) under 1.5% of biaxial tension, in which the adatom changes", "Ta adatoms on Ni(111), under strain, in which the biaxial strain changes"], "substrate": "The cell has Ni₆₄ and one adatom, in 10.20 × 10.20 Å at 60°, and is 22.0 Å high. It was cut from the fcc crystal (a = 3.554 Å in RPBE), with close-packed rows along x, and its lowest 32 atoms are held. In RPBE the slab's moments of over 0.3 μB are all parallel. The clean slab was relaxed in each semilocal method, also from one random shake, which found nothing lower by over 0.02 eV. No other reconstruction was tried, whatever the real face does.", "method": {"RPBE": "Plane-wave PAW in the DFT code, with a cutoff of 420 eV (the middle of a smooth one), 3 × 3 k-points centred on Γ, Gaussian smearing of 0.15 eV extrapolated to zero, and a dipole correction. Spin is collinear, with a free moment. Each site and saddle is converged to 0.03 eV/Å on DFT's own forces, and each saddle's DFT curvature along its path is negative or nearly zero, unless a doubt says otherwise. Forces had an SCF tolerance of 1e-6 eV an atom, which is looser than the default. Each energy had the default, and the program's search for lower electronic states. In a magnetic slab that search keeps the order of the slab's moments.", "r²SCAN+rVV10": "Converged in the same way at its own lattice constant (-2.5%), with a cutoff of 510 eV. Its points began at RPBE's, and it had no search of its own for other sites or paths.", "search": "The learned potential PET-OMat-S v1.0.0, corrected to this case's 12 RPBE points, proposed the structures. From 6 unlike places it found 2 sites and traced 2 paths between sites, and 4 exchanges with one surface atom, of which DFT followed the lowest if it came within about 0.6 eV of the hops. Every energy here is DFT's, but which sites a saddle joins, and the stability of each point in other directions, rest on that corrected potential. An exchange that DFT didn't follow can still end far below the adatom's lowest site.", "left_out": "The energies have no zero-point or thermal part, and no spin–orbit coupling. The cell is neutral, and the surface has no defects but those named."}, "known_errors": ["No measurement on a strained, capped, alloyed or partly covered metal was compared. Against 87 measured barriers on flat faces, mostly of metals, r²SCAN+rVV10's median error is 26% (0.08 eV), more often too high than too low, which misses our mark of 20%. Between cases that share an adatom or a substrate and differ by over 0.1 eV, it has the right order in 169 of 186 pairs, with a mean error of 47% of the mean difference. The measurements have errors too, and those of different laboratories sometimes differ severalfold. On the 67 that all three have, the median errors are 25% in r²SCAN+rVV10, 26% in PBEsol and 19% in RPBE.", "Against 26 measured adsorption energies of metal atoms, nearly all on metals, r²SCAN+rVV10's median error is 26% (0.53 eV; always guessing the measured median gives 15%), and it binds too strongly in 21. That misses our mark of 10%.", "A harder search from other starts, begun on another potential, was made for 24 random cases of this sort. It changed none of 31 barriers by over 0.03 eV, and 2 more had a value in only one of the searches. Rearranged structures are only met by chance, and it met one over 0.1 eV below the usual search's lowest in 1 of those cases. In one its lowest site was 1.6 eV (20%) higher.", "In 15 random cases on flat metals, two more layers with a finer k-mesh and more vacuum changed barriers by a mean of 0.01 eV (2% of their mean size) and at most 0.03 eV, and adsorption energies by a mean of 0.04 eV (1% or less of their mean size) and at most 0.14 eV. In 1 case the larger cell gave no barrier. In one more the two cells' lowest sites were unlike structures, 2.8 eV apart.", "In 11 random cases on flat metals, a wider cell changed barriers by a mean of 0.01 eV (3% of their mean size) and at most 0.07 eV, and adsorption energies by a mean of 0.04 eV (1% of their mean size) and at most 0.11 eV. In one more the two cells' lowest sites were unlike structures, 1.1 eV apart."], "meanings": "An adsorption energy is from the clean slab and the free atom, and is negative where the atom binds. A barrier for hopping is the highest saddle on the lowest route that was found from the adatom's lowest site to a copy of it, less that site's energy. A structure counts as rearranged, and not as a site, if an atom of the slab has left its place, or if the adatom lies over 2 Å below where it would touch the slab from above (by covalent radii).", "energies_eV": {"barrier for hopping, in the easiest direction": {"RPBE": 0.121, "r²SCAN+rVV10": 0.158}, "adsorption energy": {"RPBE": -5.966, "r²SCAN+rVV10": -6.564}}, "rates_per_second": {"about": "At 25, 100, 250 and 400 °C, for crossing one copy of that saddle from the site that its barrier counts from, by transition-state theory with no tunnelling or recrossing. Every method takes RPBE's prefactors, which treat the adatom alone, on a held slab, as a quantum harmonic oscillator. The prefactors haven't been checked against measurements, and an error of 0.1 eV in a barrier changes a rate 49-fold at 25 °C and 5.6-fold at 400 °C.", "hopping, in the easiest direction": {"prefactor": "2.4e12, 2.4e12, 2.4e12, 2.4e12 (from vibrations of 2.7, 2.7 and 5.0 THz at the site, and 3.0 and 5.0 THz across the saddle)", "RPBE": "2.2e10, 5.6e10, 1.6e11, 3.0e11", "r²SCAN+rVV10": "5.2e9, 1.8e10, 7.3e10, 1.6e11"}}, "routes_in_RPBE": {"barrier for hopping, in the easiest direction": "Routes of this height span the whole plane. On the corrected potential one of them has 2 moves, of 1.5 and 1.5 Å, and advances by (2.5, 0.0) Å."}, "sites_and_saddles_in_RPBE": {"lowest site": {"place": "an hcp hollow (above an atom of the second layer)", "nearest_neighbours_A": "3 Ni at 2.26", "height_over_the_clean_slab's_outermost_atom_A": 1.61, "most_displaced_atom_of_the_slab": "Ni, by 0.13 Å", "adatom's_Bader_charge_e": 0.82, "adatom's_Hirshfeld_moment_muB_along_the_top_layer's": -0.2, "change_in_the_work_function_eV": -0.89, "atoms_around_the_adatom_A": "Ta 0.00 0.00 0.00; Ni -1.38 0.80 -1.60; Ni 1.39 0.80 -1.60; Ni 0.00 -1.60 -1.60; Ni 0.00 2.92 -1.56; Ni -2.53 -1.46 -1.56; Ni 2.54 -1.47 -1.56; Ni 0.00 0.00 -3.62"}, "saddle of the hop": {"energy_over_the_lowest_site_eV": 0.121, "place": "0.2 Å from an fcc hollow (above no atom of the second layer)", "nearest_neighbours_A": "2 Ni at 2.24, 1 Ni at 2.31", "height_over_the_clean_slab's_outermost_atom_A": 1.65, "most_displaced_atom_of_the_slab": "Ni, by 0.15 Å", "adatom's_Bader_charge_e": 0.81, "adatom's_Hirshfeld_moment_muB_along_the_top_layer's": -0.28, "change_in_the_work_function_eV": -0.88, "adatom's_rough_share_of_the_motion_along_the_path": 0.65, "atoms_around_the_adatom_A": "Ta 0.00 0.00 0.00; Ni 1.16 -0.97 -1.65; Ni -0.26 1.49 -1.65; Ni -1.50 -0.86 -1.54; Ni 2.28 1.32 -1.56; Ni -0.21 -3.09 -1.62; Ni -2.78 1.36 -1.62; Ni 1.06 0.61 -3.66; Ni -1.49 0.61 -3.67; Ni -0.21 -1.59 -3.67; Ni 3.64 -0.87 -1.64; Ni 1.06 3.59 -1.64"}, "other site 1": {"energy_over_the_lowest_site_eV": 0.116, "place": "an fcc hollow (above no atom of the second layer)", "nearest_neighbours_A": "3 Ni at 2.26", "height_over_the_clean_slab's_outermost_atom_A": 1.67, "most_displaced_atom_of_the_slab": "Ni, by 0.11 Å", "adatom's_Bader_charge_e": 0.82, "adatom's_Hirshfeld_moment_muB_along_the_top_layer's": -0.27, "change_in_the_work_function_eV": -0.89, "atoms_around_the_adatom_A": "Ta 0.00 0.00 0.00; Ni 0.00 1.57 -1.63; Ni -1.36 -0.79 -1.62; Ni 1.36 -0.79 -1.62; Ni -2.55 1.46 -1.62; Ni 2.55 1.46 -1.62; Ni 0.00 -2.95 -1.62; Ni -1.27 0.73 -3.68; Ni 1.27 0.73 -3.68; Ni 0.00 -1.48 -3.68"}}, "clean_surface": {"work_function_eV": {"RPBE": 4.81, "r²SCAN+rVV10": 4.9}, "top_layer's_d_band_centre_from_the_Fermi_level_eV": {"RPBE": {"Ni": -1.37}}, "largest_Hirshfeld_moment_of_an_atom_muB": {"RPBE": 0.71, "r²SCAN+rVV10": 0.85}}, "free_atom": {"moment_muB": {"RPBE": 3.0, "r²SCAN+rVV10": 3.0}}, "run_times": ["r²SCAN+rVV10 relaxation of a bulk metal in the DFT code (1 atoms): 9 s on 8 vCPUs (AMD EPYC).", "r²SCAN+rVV10 relaxation of a clean slab (64 atoms): 590 s on 16 vCPUs (AMD EPYC).", "RPBE relaxation of a bulk metal in the DFT code (1 atoms): 8 s on 8 vCPUs (AMD EPYC).", "RPBE relaxation of a clean slab, 2 runs (64 atoms): 48 to 397 s each on 16 vCPUs (AMD EPYC, Intel Xeon).", "search for sites and paths on the learned potential PET-OMat-S v1.0.0 (65 atoms): 119 s on 8 vCPUs (Intel Xeon).", "RPBE single points that steer the search in the DFT code, 2 runs (65 atoms): 19 to 25 s each on one H100.", "search for sites and paths on the learned potential PET-OMat-S v1.0.0, corrected to the DFT points so far, 2 runs (65 atoms): 130 to 138 s each on 8 vCPUs (AMD EPYC, Intel Xeon).", "RPBE points that settle a minimum, and its search for lower states, in the DFT code, 2 runs (65 atoms): 31 to 34 s each on one H100.", "RPBE points that settle a saddle, and its search for lower states, in the DFT code (65 atoms): 55 s on one H100.", "RPBE single point of a clean slab, with the search for lower states, in the DFT code (64 atoms): 233 s on 16 vCPUs (Intel Xeon).", "RPBE states of a free atom in the DFT code (1 atoms): 17 s on 8 vCPUs (AMD EPYC).", "RPBE single points for the adatom's vibrations in the DFT code, 2 runs (65 atoms): 25 to 30 s each on one H100.", "r²SCAN+rVV10 single point of a clean slab, with the search for lower states, in the DFT code (64 atoms): 931 s on 16 vCPUs (Intel Xeon).", "r²SCAN+rVV10 states of a free atom in the DFT code (1 atoms): 64 s on 8 vCPUs (AMD EPYC).", "r²SCAN+rVV10 points that settle a minimum, and its search for lower states, in the DFT code, 2 runs (65 atoms): 51 to 60 s each on one H100.", "r²SCAN+rVV10 points that settle a saddle, and its search for lower states, in the DFT code (65 atoms): 80 s on one H100."]}